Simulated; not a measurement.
{"formula": "CaWO4", "space_group": "I4_1/a", "property": "the electronic and static permittivities, Born charges and optical vibrations at Γ", "method": {"name": "the dielectric response, starting from the crystal as relaxed in r²SCAN+D3", "program": "our DFT code", "run_in": "r²SCAN+D3", "as_run": ["Our DFT code calculated the response to a field and the vibrations at Γ by perturbation theory in r²SCAN+D3, for the relaxed crystal."], "by_quantity": ["birefringence: r²SCAN+D3, of the electrons alone, at long wavelengths; in size", "refractive index: r²SCAN+D3, of the electrons alone, at long wavelengths"], "in_general": "Perturbation theory gives the electronic permittivity and, except in most magnets, the Born charges. Where it can't take the ground state's functional, another stands in. Harmonic vibrations give the ions' part. Against measurements, r²SCAN's electronic permittivity was typically 5% off (HSE06's 2%), at worst 31% high or 66% low, and the top frequency 3%. Across 120 crystals, r²SCAN's static permittivity was typically 4% off below 20, and 21% above. Our DFT code gives the electrons' response and force constants. A repeat uses VASP. Our own scripts take slopes where runs give only forces or Berry phases, impose symmetry and sum rules, find the modes, and apply Gonze and Lee's formulas."}, "notes": ["Our DFT code calculated the response to a field and the vibrations at Γ by perturbation theory in r²SCAN+D3, for the relaxed crystal."], "structure": {"origin_choice": 2, "cell": {"a": 5.221, "c": 11.277}, "sites": [["Ca", "4a", 0, 0.25, 0.125], ["W", "4b", 0, 0.25, 0.625], ["O", "16f", 0.1554, 0.0086, 0.7114]], "relaxed_in": "r²SCAN+D3", "starting_structure": "a measured one from the Crystallography Open Database"}, "values": {"electronic_permittivity": 3.64, "static_permittivity": 10.4, "refractive_index": 1.908, "birefringence": 0.012, "lowest_optical_vibration_at_Γ_in_cm⁻¹": 84, "highest_vibration_at_Γ_without_the_longitudinal_shift_in_cm⁻¹": 928, "highest_vibration_at_Γ_with_the_longitudinal_shift_in_cm⁻¹": 928}, "notes_on_the_results": {"notes": ["Electronic permittivity ε∞, with the ions held: 3.63 in the plane of a and b and 3.67 along c, with a mean of 3.64. Well below the gap and above the vibrations, the mean gives a refractive index of 1.908, and the birefringence is 0.012, with the higher index for a field along c.", "Born charges in e, as means over directions: Ca +2.81, W +4.65, O −1.87 (principal values −3.22, −1.26 and −1.12).", "Static permittivity, with the ions free and the cell held: 10.9 in the plane of a and b and 9.23 along c, with a mean of 10.4. Of the 6.72 that the ions add to the mean, 2.37 comes from the vibration at 208 cm⁻¹ (kinetic energy 82% Ca and 13% W), 1.41 from that at 242 cm⁻¹ (69% O and 30% Ca) and 1.08 from that at 144 cm⁻¹ (95% O). The polar vibrations' mean frequency, weighted by what each adds and taken over inverse squares, is 217 cm⁻¹.", "Optical vibrations at Γ, without the longitudinal shift, run from 84 to 928 cm⁻¹, and number 33. The lowest one's kinetic energy is 84% W and 14% O, and the highest one's 100% O. With the field that a long polar wave brings, the polar vibrations reach 907 cm⁻¹ at most, so the highest frequency is still the 928 of one that isn't polar."]}, "run_times": {"this_calculation": ["Our DFT code, r²SCAN+D3 DFPT Γ-point phonons, permittivity and Born charges with their ground state (12 atoms, 75 k-points): 93 s on 16 vCPUs (Intel Xeon)."]}}